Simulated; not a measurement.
{"formula": "In6Ga5Sn", "space_group": "C2/m", "property": "orbital make-up of the electronic states", "method": {"name": "r²SCAN, with Löwdin's projections of the states", "program": "our DFT code", "known_error": "In our tests on 61 crystals, our DFT code and VASP agreed within 0.05 eV on a centre and 1 point on a share nine times in ten, but another choice of orbitals often changes a share by 10 to 60% of itself, and typically moves a centre by 0.1 eV, or by 0.3 for an early metal's d and 0.7 for a metal's p."}, "notes": ["Our DFT code projects the states on free atoms' orbitals, made orthogonal by Löwdin's method, and our own script averages over energy, so counts and shares are approximate.", "A shell's centre is the mean energy of the middle 80% of its filled states, over all its element's atoms, and its marks are the means around their 10% and 90% points. Its count includes its share of the bonds, so a formally empty shell has one too.", "Energies are from the Fermi level, and states are counted down to −17 eV. A shell may have gaps between its marks, so its centre is a mean and needn't be a level. Weight in a distant band can pull a mark far out, and the centre too.", "Densities of states are of both spins, and are converged to about 5%, except beside narrow peaks and in dips. Those at the Fermi level are averaged over about 0.1 eV, so beside a steep edge they take in its tail.", "The rest of the states lies in shells that aren't named, such as most elements' outer s, or in no orbital, as between the atoms.", "These states are calculated without spin–orbit coupling, which would split In 5p and Sn 5p.", "The remaining notes are on the crystal's structure and ground state.", "r²SCAN puts grey tin, the reference for Sn, about 0.1 eV per atom too far below white tin, the metal (against the real difference in Mehl et al., arXiv:2010.07168). So a metal's formation energy can be about 0.1 eV too high for each Sn atom, as our fit to measured intermetallics also finds, with a wide scatter. That changes its energy above the hull only where elemental Sn is a competing phase."], "values": {"filled_shells": {"In 5s": {"electrons_per_atom": 1.2, "centre_eV": -4.92, "lower_mark_eV": -9.0, "upper_mark_eV": -1.3}, "In 5p": {"electrons_per_atom": 1.7, "centre_eV": -3.89, "lower_mark_eV": -8.6, "upper_mark_eV": -0.6}, "Ga 4s": {"electrons_per_atom": 1.2, "centre_eV": -5.69, "lower_mark_eV": -9.3, "upper_mark_eV": -1.6}, "Ga 4p": {"electrons_per_atom": 2.0, "centre_eV": -3.45, "lower_mark_eV": -8.1, "upper_mark_eV": -0.6}, "Sn 5s": {"electrons_per_atom": 1.5, "centre_eV": -6.64, "lower_mark_eV": -9.6, "upper_mark_eV": -2.1}, "Sn 5p": {"electrons_per_atom": 2.3, "centre_eV": -2.71, "lower_mark_eV": -7.1, "upper_mark_eV": -0.5}}, "states_at_the_fermi_level_per_eV_per_atom": 0.42, "mean_states_per_eV_per_atom_in_ranges_from_the_fermi_level": {"−1.5 to 0 eV": 0.43, "−0.3 to 0 eV": 0.4, "0 to 0.3 eV": 0.4, "0 to 1.5 eV": 0.43}, "shares_at_the_fermi_level_percent": {"Ga 4p": 35, "In 5p": 32, "In 5s": 11, "Sn 5p": 10, "Ga 4s": 9, "Sn 5s": 1, "the rest": 2}, "states_at_the_fermi_level_per_eV_per_atom_of_its_element": {"In 5s": 0.095, "In 5p": 0.27, "Ga 4s": 0.085, "Ga 4p": 0.34, "Sn 5s": 0.068, "Sn 5p": 0.49}}, "structure": {"cell": {"a": 6.486, "b": 10.788, "c": 8.28, "beta": 103.45}, "sites": [["In", "4i", 0.1943, 0, 0.7208], ["In", "8j", 0.2243, 0.1818, 0.2221], ["Ga", "2a", 0, 0, 0], ["Ga", "4g", 0, 0.3759, 0], ["Ga", "4h", 0, 0.2032, 0.5], ["Sn", "2d", 0, 0.5, 0.5]], "relaxed_in": "r²SCAN", "starting_structure": "a calculated one from the Alexandria database"}, "ground_state": {"method": "r²SCAN", "program": "our DFT code", "energy_above_hull_meV_per_atom": 86, "magnetic_order": "none"}, "notes_on_the_results": {"notes": ["Within 1.5 eV of the Fermi level the density of states, per eV and atom and averaged over about 0.1 eV, is highest (0.47) at −0.95 eV. Within 1.5 eV of the Fermi level it is lowest (0.38) at −0.30 eV."]}, "run_times": {"this_property": ["Our DFT code, r²SCAN single point with density of states (12 atoms, 245 k-points, 1,152-point k-mesh for the density of states): 52 s on 16 vCPUs (AMD EPYC)."]}}